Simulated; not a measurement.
{"formula": "ZrSn2", "space_group": "Fddd", "property": "dilute substitutional solute", "of": {"solute": "Mo"}, "method": {"name": "r²SCAN supercell, relaxed in a fixed cell and corrected for its strain", "program": "dft", "known_error": "In pure non-magnetic metals, plain r²SCAN missed 22 measured heats of solution by 0.13 eV on average and up to 0.5, 32 changes of volume by 0.6 Å³ and up to 3.8, with transition metals' the worst, and 18 bindings with a vacancy by 0.07 eV and up to 0.2, and all three heats at saturation were 0.3 to 0.7 eV too high; no compound was checked."}, "notes": ["One atom of Mo took the place of one of Zr or Sn in a supercell of 48 atoms that repeats every 11.2 Å, and the atoms were relaxed in the fixed cell. Each of two unlike sites was calculated.", "The values leave out spin–orbit coupling."], "caution": "The crystal's structure or ground state is in some doubt; see the notes after the results.", "structure": {"origin_choice": 2, "cell": {"a": 5.692, "b": 9.658, "c": 9.952}, "sites": [["Zr", "8a", 0.125, 0.125, 0.125], ["Sn", "16f", 0.125, 0.456, 0.125]], "relaxed_in": "r²SCAN", "starting_structure": "a calculated one from the Materials Project"}, "values": {"replaces": "Zr", "heat_of_solution_from_its_element_eV": 0.96, "chemical_potential_of_the_replaced_atom_for_that_heat_from_its_element_eV": -1.31, "heat_of_solution_at_saturation_eV": 0.96, "change_of_volume_Å3_per_solute_atom": -10.2}, "ground_state": {"method": "r²SCAN", "program": "dft", "energy_above_hull_meV_per_atom": 0, "magnetic_order": "none"}, "notes_on_the_results": {"notes": ["Its heat of solution on Zr is 0.96 eV, counted from bcc Mo (space group Im-3m). That is for the growth of the host that favours the solute most, with a chemical potential, counted from the element at 0 K, of −1.31 eV for Zr, in equilibrium with elemental Sn. The heat would be 1.95 eV on Sn, in the growth that favours each. So those differences needn't be site preferences. The Mo prefers the site of Zr to that of Sn by 1.10 eV where the host is grown poorest in Zr, and the site of Zr to that of Sn by 0.76 eV where it is poorest in Sn. None of the compounds of Mo that were calculated would form first in that growth, so the heat at saturation is the same. The higher the heat at saturation, the less dissolves.", "With the Mo on Zr, relaxing moves the nearest atoms: 10 Sn by 0.05 Å inwards on average. The Mo stays on the site, and as nearest neighbours has 10 Sn at 2.90 to 3.27 Å. By the cell's stress and the host's bulk modulus, each atom of Mo would shrink the crystal by 10.2 Å³, or 45% of a mean atom's volume. For the fixed cell's strain, 0.02 eV has been taken off its energy there. The Mo has next to no moment.", "On Sn the Mo would change the volume by −5.1 Å³, and has 5 Zr at 2.80 to 3.47 Å and 5 Sn at 2.93 to 3.39 Å.", "No site between the atoms was calculated. Each cell was relaxed again after the Mo had been pushed 0.3 Å off its place, so that no symmetry could hold it. That gained no more than 0.02 eV. A lower form may still have been missed. Zero-point motion and the entropy of vibrations are left out.", "The remaining notes are on the crystal's structure and ground state.", "Learned potentials relaxed some other structures of this formula and put them higher, and DFT didn't calculate them, so one may still be lower."]}, "run_times": {"this_property": ["Choice of a supercell: 3 s on 16 vCPUs (AMD EPYC).", "r²SCAN single point, 3 runs (6 atoms, 10×10×10 k-mesh): 19 s each on 4 vCPUs, summing to 57 s.", "r²SCAN single point, 4 runs (48 atoms): from 47 s (16 k-points, spin-polarised) to 2.4 min (5×5×5 k-mesh) on 16 vCPUs (AMD EPYC), summing to 5.8 min.", "r²SCAN relaxation in a fixed cell, 6 runs (48 atoms, 16 k-points): from 29 s (4 steps) to 68 s (7 steps) on 16 vCPUs (AMD EPYC), summing to 4.4 min.", "Together these used 2.8 vCPU-hours.", "Its runs, timed or not, include those on the perfect crystal, but not any shared ones behind its elements' energies and its competing phases."]}}